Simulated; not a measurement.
{"material": "amorphous Ta₅₁Zr₄₉ oxide", "family": "optical oxide films and glasses", "design": {"base": "Ta", "second": "Zr", "second_percent": 49, "third": null, "third_percent": 0, "fourth": null, "fourth_percent": 0}, "nominal_atomic_percent": {"O": 69.28, "Ta": 15.67, "Zr": 15.05}, "method": "One cell of this glass, which learned potentials quenched from the melt and DFT then relaxed. One cell's values scatter about the glass's. Springs kept the hot anions from pairing. So fast a quench leaves more disorder than a real glass has, and the composition may really crystallise or unmix. VASP then calculated the cells in r²SCAN+rVV10 at one k-point, without spin. A cell counts as relaxed if no force is over 0.15 eV/Å. A learned potential proposes how the ions follow a strain or a field, and directions in which it slides are pinned. That can leave one cell's modulus a fifth too high. The moduli are Voigt's averages, an upper bound. Neighbours are counted within 1.32 times the cation's usual distance to its three nearest anions, and their means are over the cations. The mean bond length averages each kind of bond's median. The formation energy is from the elements' crystals and molecules, whose runs had their own cutoff and k-meshes, with no correction. The electrons' responses are plain r²SCAN's. The spectrum is of independent electrons on a finer mesh, with the empty bands raised by HSE06's shift. Tauc's line is fitted where α is 30,000 to 200,000 per cm, and no gap is given where it ends well below the cells' lowest transitions. The index is at 633 nm, from ε∞ in a finite field, with that spectrum's dispersion.", "check_against_measurements": {"summary": "Against measurements on dense films and bulk glasses of oxides and oxynitrides, this method's mean error, and its root-mean-square error in a change, were: density 1% low and 5% (45 cases); Young's modulus 18% low and 21% (29 cases); index 1% high and 3% (34 cases); dielectric constant κ 3% low and 37% (76 cases); Tauc gap 13% low and 23% (31 cases, and 1 with no value). Over amorphous materials of all sorts, they were 1% high and 2% for 50 bond lengths, and 1% high and 13% for 53 coordination numbers. No formation energy or thermal conductivity was compared.", "properties": {"density": {"bar": "met", "least_change_taken_as_resolved": "12%"}, "Young's modulus": {"bar": "missed, with an error in a change of 21% (23% among films), against a bar of 11% and 64% for predicting no change", "least_change_taken_as_resolved": "26%"}, "refractive index": {"bar": "missed, with an error in a change of 4.1% among films, against a bar of 3.5% and 19% for predicting no change", "least_change_taken_as_resolved": "7%"}, "dielectric constant κ": {"bar": "missed, with an error in a change of 37% (45% among films), against a bar of 15% and 90% for predicting no change", "least_change_taken_as_resolved": "57%"}, "Tauc gap": {"bar": "missed, with an error in a change of 23%, against a bar of 9% and 39% for predicting no change", "least_change_taken_as_resolved": "26%"}, "mean bond length": {"bar": "missed, with an error in a change of 2.7% among films, against a bar of 2% and 22% for predicting no change", "least_change_taken_as_resolved": "4%"}, "mean coordination number": {"bar": "missed, with an error in a change of 13% (15% among films), against a bar of 10% and 69% for predicting no change", "least_change_taken_as_resolved": "17%"}}}, "known_limit": "In the comparison with measurements, five of nine films with much La or Zr had a calculated κ of 1.6 to 1.8 times the measured one, though two of LaLuO₃ had a third too little. So a rise in κ that comes from adding either may not be real.", "atoms_in_the_cell": {"O": 72, "Ta": 16, "Zr": 16}, "density_g_per_cm3": 7.189, "youngs_modulus_gpa": 131.691, "mean_coordination": 6.375, "mean_bond_length_angstrom": 2.067, "formation_energy_ev_per_atom": -3.342, "bulk_modulus_gpa": 130.307, "shear_modulus_gpa": 49.45, "failures": [], "structure_from_the_learned_potential": {"cubic_cell_side_angstrom": 10.876, "positions_angstrom": {"O": [[4.63, 9.965, 8.877], [8.345, 0.644, 0.223], [0.162, 9.498, 9.979], [6.029, 7.481, 10.587], [7.193, 3.41, 4.896], [1.201, 1.506, 7.379], [7.037, 8.431, 2.393], [5.415, 1.875, 4.124], [5.752, 10.208, 0.279], [9.234, 3.441, 0.095], [4.397, 5.202, 0.32], [4.246, 0.312, 6.475], [1.929, 3.295, 5.63], [3.249, 1.479, 8.802], [10.1, 3.236, 5.999], [8.632, 9.213, 4.554], [0.7, 3.132, 3.42], [10.772, 3.712, 8.733], [7.654, 0.658, 5.373], [9.181, 10.315, 2.239], [9.205, 4.504, 3.623], [7.159, 4.019, 9.773], [5.875, 1.746, 9.555], [2.519, 3.783, 8.011], [0.615, 5.398, 5.034], [4.17, 8.034, 1.262], [2.19, 6.65, 3.372], [10.238, 6.337, 10.129], [3.531, 5.341, 4.931], [2.532, 1.079, 4.995], [3.438, 3.336, 3.347], [5.147, 4.993, 8.392], [10.137, 0.3, 6.563], [9.839, 5.547, 7.184], [7.898, 2.032, 7.854], [5.358, 4.697, 2.605], [1.812, 9.746, 7.466], [7.601, 4.579, 7.462], [7.783, 2.766, 2.154], [5.283, 2.404, 1.009], [5.342, 7.141, 3.643], [9.162, 10.218, 8.575], [4.696, 2.963, 6.573], [6.833, 10.116, 7.493], [3.02, 7.423, 9.731], [1.501, 7.522, 0.97], [5.946, 5.476, 5.874], [0.537, 8.359, 5.046], [0.581, 9.776, 1.778], [6.787, 0.3, 2.641], [2.11, 4.743, 1.791], [1.844, 4.882, 10.114], [3.108, 10.005, 10.754], [10.44, 5.18, 1.709], [6.604, 7.863, 6.266], [9.393, 1.822, 3.822], [5.584, 9.645, 4.776], [2.866, 2.494, 0.251], [8.7, 9.01, 0.162], [7.955, 6.825, 8.63], [0.279, 0.999, 9.704], [3.611, 0.278, 2.111], [3.204, 9.134, 3.666], [4.975, 7.507, 8.181], [1.813, 6.32, 7.446], [0.395, 10.834, 4.146], [8.054, 6.584, 4.393], [10.089, 7.643, 2.698], [3.321, 8.06, 6.088], [7.646, 5.986, 1.446], [10.831, 1.467, 1.265], [10.624, 8.367, 7.717]], "Ta": [[10.301, 9.399, 3.558], [6.378, 6.306, 7.501], [10.27, 10.733, 0.514], [8.242, 0.376, 7.143], [7.338, 9.982, 1.258], [3.101, 1.835, 6.79], [0.245, 10.626, 8.209], [3.951, 3.733, 1.481], [8.96, 6.158, 2.715], [4.504, 8.526, 10.145], [3.589, 7.337, 4.338], [0.924, 5.902, 0.569], [1.301, 8.078, 6.683], [6.955, 8.347, 4.403], [1.91, 4.645, 3.876], [7.441, 1.728, 3.835]], "Zr": [[5.064, 9.386, 7.012], [0.385, 1.771, 5.028], [5.641, 6.534, 1.466], [2.591, 9.319, 1.686], [5.157, 3.974, 4.614], [0.749, 4.498, 6.932], [6.16, 3.126, 8.129], [4.262, 0.88, 10.593], [8.76, 4.673, 5.634], [9.387, 8.136, 9.383], [7.342, 2.482, 0.187], [9.901, 3.056, 2.114], [4.131, 0.263, 4.025], [1.573, 2.667, 9.485], [3.293, 5.688, 8.86], [9.065, 4.769, 9.155]]}}, "structure_relaxed_by_dft": {"cubic_cell_side_angstrom": 10.835, "positions_angstrom": {"O": [[4.6, 9.967, 8.851], [8.319, 0.636, 0.229], [0.172, 9.453, 9.954], [6.024, 7.452, 10.535], [7.173, 3.397, 4.89], [1.186, 1.504, 7.345], [7.041, 8.363, 2.379], [5.397, 1.885, 4.082], [5.716, 10.153, 0.279], [9.199, 3.435, 0.083], [4.353, 5.167, 0.271], [4.232, 0.331, 6.433], [1.928, 3.304, 5.613], [3.222, 1.47, 8.767], [10.056, 3.236, 5.975], [8.619, 9.182, 4.553], [0.694, 3.13, 3.41], [10.718, 3.677, 8.691], [7.608, 0.663, 5.373], [9.148, 10.262, 2.228], [9.163, 4.486, 3.61], [7.1, 4.02, 9.749], [5.853, 1.736, 9.505], [2.52, 3.76, 7.985], [0.594, 5.397, 5.012], [4.165, 7.985, 1.253], [2.196, 6.622, 3.339], [10.203, 6.303, 10.092], [3.515, 5.341, 4.931], [2.513, 1.096, 4.972], [3.418, 3.32, 3.339], [5.127, 4.981, 8.345], [10.1, 0.295, 6.539], [9.807, 5.557, 7.166], [7.908, 2.047, 7.866], [5.322, 4.686, 2.58], [1.837, 9.706, 7.431], [7.573, 4.577, 7.445], [7.743, 2.759, 2.141], [5.257, 2.379, 1.0], [5.344, 7.112, 3.627], [9.128, 10.172, 8.556], [4.685, 2.966, 6.536], [6.803, 10.084, 7.499], [2.993, 7.388, 9.698], [1.489, 7.507, 0.963], [5.932, 5.464, 5.842], [0.558, 8.31, 5.011], [0.588, 9.749, 1.788], [6.764, 0.275, 2.638], [2.098, 4.721, 1.777], [1.791, 4.822, 10.083], [3.077, 9.951, 10.706], [10.403, 5.155, 1.718], [6.569, 7.841, 6.243], [9.36, 1.804, 3.798], [5.569, 9.623, 4.745], [2.838, 2.476, 0.26], [8.662, 8.955, 0.153], [7.918, 6.81, 8.6], [0.268, 0.981, 9.662], [3.594, 0.278, 2.087], [3.196, 9.103, 3.658], [4.97, 7.522, 8.174], [1.807, 6.288, 7.448], [0.399, 10.798, 4.136], [8.035, 6.562, 4.388], [10.062, 7.61, 2.657], [3.323, 8.029, 6.077], [7.619, 5.922, 1.41], [10.819, 1.483, 1.246], [10.589, 8.367, 7.672]], "Ta": [[10.286, 9.345, 3.552], [6.356, 6.297, 7.486], [10.244, 10.696, 0.522], [8.214, 0.383, 7.139], [7.315, 9.926, 1.247], [3.079, 1.854, 6.767], [0.26, 10.565, 8.169], [3.913, 3.7, 1.469], [8.917, 6.138, 2.696], [4.49, 8.496, 10.087], [3.593, 7.297, 4.33], [0.903, 5.884, 0.563], [1.318, 8.025, 6.663], [6.933, 8.321, 4.391], [1.896, 4.638, 3.857], [7.409, 1.718, 3.818]], "Zr": [[5.039, 9.377, 6.982], [0.379, 1.767, 5.008], [5.628, 6.495, 1.445], [2.585, 9.259, 1.679], [5.147, 3.969, 4.602], [0.735, 4.484, 6.915], [6.143, 3.115, 8.086], [4.237, 0.858, 10.539], [8.721, 4.687, 5.611], [9.355, 8.104, 9.339], [7.294, 2.47, 0.177], [9.858, 3.048, 2.106], [4.104, 0.274, 3.998], [1.543, 2.643, 9.463], [3.285, 5.623, 8.891], [9.024, 4.735, 9.134]]}}, "run_times": ["melt and quench on the learned potential PET-MAD-S 1.6 (with VASP's single points, to correct its pressure), 6 runs (101 to 104 atoms): 6,889 to 23,918 s each on 4 vCPUs (AMD EPYC).", "r²SCAN+rVV10 relaxation in VASP, 6 runs (101 to 104 atoms): 391 to 1,819 s each on 16 vCPUs (AMD EPYC, Intel Xeon).", "r²SCAN response to a field in VASP, 4 runs (101 to 104 atoms): 2,574 to 5,003 s each on 16 vCPUs (AMD EPYC).", "r²SCAN+rVV10 force constants in VASP, 4 runs (101 to 104 atoms): 647 to 906 s each on 16 vCPUs (AMD EPYC).", "r²SCAN+rVV10 elastic constants in VASP, 6 runs (101 to 104 atoms): 787 to 1,692 s each on 16 vCPUs (AMD EPYC, Intel Xeon).", "HSE06 levels in VASP, 4 runs (101 to 104 atoms): 177 to 299 s each on 16 vCPUs (AMD EPYC, Intel Xeon).", "r²SCAN optical spectrum in VASP, 4 runs (101 to 104 atoms): 680 to 1,170 s each on 16 vCPUs (AMD EPYC)."]}